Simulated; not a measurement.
{"film": "amorphous InGaZnO₄ of low density (4.75 g/cm³)", "defect": "an oxygen vacancy", "method": "Plane-wave PAW DFT in VASP 6.6.1, with the potentials In_d, Ga_d_GW, Zn, O and H, at 450 eV, in a periodic amorphous cell of about 72 metal atoms, made self-consistent at the one k-point (¼, ¼, ¼). Each run begins with a rough one in PBEsol, which in a charged cell gives a BRMIX warning, as it starts from neutral atoms. Every run is a single point at a structure that r²SCAN relaxed in our DFT code, in a cell that a learned potential had quenched. A defect's structure is a minimum from a search about one site. It needn't be the lowest there, nor its charge the stable one. The cell has one defect for about 100 O, and a uniform background cancels any charge. Its O are matched to the perfect film's by the least movement, which also names any vacant site, and a distance from the defect is from the nearest of that site and its H. r²SCAN and LAK are meta-GGAs, and HSE06 is a screened hybrid. A quadrupole coupling, as NMR sees it, is C_Q = eQV_zz/h, where V_zz is the largest principal value in size of the electric field gradient at the nucleus, with the atoms at rest and no spin. η is that tensor's asymmetry, from 0 to 1, and near 1 the sign of C_Q means little. Q is 2.85783 for ²H, −25.58 for ¹⁷O, 772 for ¹¹⁵In, 107 for ⁷¹Ga and 122 for ⁶⁷Zn, in mb (Pyykkö, Mol. Phys. 116, 1328, 2018), the last good to 8%. The cores are frozen, so their polarisation is left out. The atoms described are any H, any hydroxyl's O, the nearest metal to any H on metal and, where electrons are trapped, the nearby metal or pair of metals whose spheres gain most s electrons in r²SCAN. Beside an H, those must also match the metals that hold the electrons in our DFT code. If that leaves no O or no metal, the most changed one is added, which is that within 4 Å whose 1s level the defect moves most, up or down. In, Ga and Zn count as bonded to O within 2.65, 2.35 and 2.5 Å, and to H within 2.45, 2.2 and 2.25, and H to O within 1.3.", "film's_making": "The film is modelled by 8 cubic, periodic and stoichiometric cells of 168 atoms, with no surface and no hydrogen of their own. A learned potential cooled each from a melt, at 10 K/ps from 1,900 to 700 K, in a swollen box that it then released, which left it less dense, with wider voids. r²SCAN relaxed the cells to zero pressure, though a cube keeps a shear stress of about 1 GPa, and aged them: it put a vacancy (neutral, and +2) or a proton at each O, or a hydride beside each metal atom, relaxed, undid that and relaxed again, and kept any form that was over 0.04 eV lower with no O–O or metal–metal bond. A wider search can still find lower ones. A sputtered or ALD film isn't made so, and its structure may differ.", "known_errors": "Against PySCF's r²SCAN with all electrons in 11 small molecules, the gradients at In, Ga and Zn were on average 10 to 12% too small with the usual potentials, and 2 to 4% with semicore ones, which free the next s and p shells. With either they were about 4% too small at O, and 3% too large at H. In four cells of amorphous InGaZnO₄, semicore potentials raised In's by 10%, Ga's by 9% and Zn's by 4%. No value here is corrected for that. In five defects' cells with the usual potentials, a cutoff of 600 eV or four k-points moved an element's in r²SCAN by under 1% on average. No larger cell was tried, and no second code has repeated a film.", "lab_check": "Against seven measured couplings of Zn, Ga and O in crystalline oxides and hydroxides, r²SCAN's median miss was 20%, which misses our bar of 15%, LAK's 20% and HSE06's 18%. r²SCAN's were 20 to 26% too small at three Ga, 43% at the one Zn, and up to 17% too large at three O. With semicore potentials, which we tried afterwards, its median miss was 18%. We found none at In or H, or in a film.", "series": "Quadrupole couplings: oxygen vacancies in amorphous InGaZnO₄ of low density (4.75 g/cm³)", "cell": {"name": "cell 8, site 152", "atoms_with_no_defect": "In24 Ga24 Zn24 O96", "side_Å": 13.98, "film's_density_g/cm³": 4.75}, "charge": "0", "metals_about_the_vacant_site_in_the_perfect_film": "In2Zn", "atoms_within_4_Å_of_the_defect_or_described_below,_by_their_numbers_in_this_cell,_xyz_in_Å": "the vacant site: 0.00 0.00 0.00; Zn 52: -0.08 -0.22 1.59; In 11: 1.85 -0.21 -0.21; In 21: -1.69 1.76 -0.30; O 86: -1.94 0.49 1.49; O 123: 1.49 0.04 -2.37; O 101: 2.41 1.67 0.60; Ga 37: -0.24 0.01 -3.01; O 73: -1.26 1.49 -2.41; O 76: -0.27 3.17 0.36; O 117: -3.29 0.32 -0.78; O 82: 0.23 0.02 3.45; Ga 26: -3.37 -0.54 0.81; O 87: -1.72 -1.08 -3.06; O 158: 3.79 -0.98 0.04; O 155: -3.00 -2.30 1.12; In 12: 1.50 3.35 1.49", "nuclei": [{"nucleus": "¹⁷O of atom 86", "is": "the most changed O within 4 Å", "neighbours_(and_how_many_O_each_metal_has)": "Ga at 1.89 Å (4 O), Zn at 2.00 Å (2 O), Zn at 2.13 Å (4 O), In at 2.21 Å (5 O)", "from_the_defect_Å": 2.5, "in_the_perfect_film": "Ga at 1.86 Å (4 O), Zn at 2.00 Å (3 O), Zn at 2.06 Å (4 O), In at 2.32 Å (6 O)", "moved_from_there_Å": 0.39, "in_the_perfect_film_in_r²SCAN": {"C_Q_MHz": -2.19, "η": 0.67}, "C_Q_MHz": {"r²SCAN": -3.09, "LAK": -2.92, "HSE06": -3.18}, "η": {"r²SCAN": 0.34, "LAK": 0.27, "HSE06": 0.41}}, {"nucleus": "¹¹⁵In of atom 11", "is": "a metal with a share of the trapped electrons", "neighbours": "O at 2.11, 2.12 and 2.21 Å; nearest metal Zn at 2.64 Å", "from_the_defect_Å": 1.87, "in_the_perfect_film": "O at 2.06, 2.08, 2.08 and 2.09 Å; nearest metal Ga at 3.28 Å", "moved_from_there_Å": 0.42, "s_electrons_gained_in_r²SCAN": 0.12, "in_the_perfect_film_in_r²SCAN": {"C_Q_MHz": 314, "η": 0.44}, "C_Q_MHz": {"r²SCAN": -247, "LAK": -248, "HSE06": -271}, "η": {"r²SCAN": 0.26, "LAK": 0.25, "HSE06": 0.23}}], "other_atoms_within_4_Å": {"columns": "the atom (and its neighbours), its distance from the defect in Å, C_Q in MHz in the perfect film in r²SCAN, the same here in r²SCAN, LAK and HSE06, and η here in r²SCAN", "rows": ["Zn 52 (2 O, was 3 O) 1.61 50.3 45.1 45.6 45.8 0.43", "In 21 (5 O, was 6 O) 2.45 176 118 116 122 0.86", "O 123 (In2Ga) 2.80 5.73 5.85 5.36 6.11 0.11", "O 101 (In2Ga) 2.99 4.32 4.56 4.01 4.85 0.11", "Ga 37 (4 O) 3.02 -17.8 -17.7 -17.7 -18.6 0.66", "O 73 (In2GaZn) 3.10 -1.84 -2.32 -2.10 -2.48 0.67", "O 76 (In2Ga) 3.20 4.83 5.39 4.84 5.67 0.33", "O 117 (In2Ga) 3.40 -5.33 -5.06 -4.70 -5.29 0.89", "O 82 (GaZn2) 3.46 4.78 4.85 4.56 4.92 0.55", "Ga 26 (4 O) 3.51 -16.9 -22.1 -22.0 -22.9 0.15", "O 87 (InGa2) 3.68 5.84 5.71 5.24 5.93 0.52", "O 158 (InZn2) 3.92 6.05 5.43 4.92 5.59 0.12", "O 155 (In2Ga) 3.94 4.07 4.04 3.80 4.16 0.58", "In 12 (5 O) 3.96 127 132 129 139 0.61"]}, "run_times": ["r²SCAN ground state, with core levels and field gradients, in VASP, 2 runs (167 to 168 atoms): 868 to 1,227 s each on 16 vCPUs (AMD EPYC, Intel Xeon).", "LAK ground state, with core levels and field gradients, in VASP (167 atoms): 1,196 s on 16 vCPUs (Intel Xeon).", "HSE06 ground state, with core levels and field gradients, in VASP (167 atoms): 3,392 s on 16 vCPUs (Intel Xeon)."]}